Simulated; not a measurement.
{"material": "amorphous Ge₃₁Sb₁₁Te₅₈", "nominal_atomic_percent": {"Ge": 31.0, "Sb": 11.0, "Te": 58.0}, "how_its_cells_were_made": "A learned potential (a NEP) cooled 6 melts of about 100 atoms (starting temperature 1200 K) at 0.7 to 2.1 K/ps, under 0.3 GPa, and another, PET-MAD, annealed them. VASP, in r²SCAN+rVV10 without spin, then relaxed each glass's atoms and volume at 0 K. The melts were cooled under a load, which was chosen to bring six trial glasses near their measured densities. So fast a quench leaves more disorder than a real glass has, and the composition may really crystallise or unmix.", "cell": "Number 1 of 6. One cell's values scatter about the glass's.", "atoms_in_the_cell": {"Ge": 30, "Sb": 10, "Te": 56}, "structure": {"method": "A learned potential's quench, last relaxed in r²SCAN+rVV10 by our DFT code.", "cubic_cell_side_angstrom": 14.572, "positions_angstrom": {"Ge": [[10.17, 7.8, 14.45], [0.86, 11.06, 3.53], [11.66, 0.89, 11.74], [0.32, 10.45, 14.19], [10.51, 13.22, 11.5], [7.47, 11.8, 4.73], [14.44, 12.91, 11.4], [9.3, 11.35, 2.99], [11.39, 8.14, 3.41], [0.17, 7.45, 0.76], [11.59, 12.17, 3.73], [12.3, 6.3, 7.49], [0.47, 14.17, 0.8], [8.04, 0.46, 3.38], [0.74, 5.57, 6.85], [2.54, 7.37, 6.41], [3.64, 6.1, 13.13], [14.05, 10.02, 5.48], [0.43, 10.2, 7.77], [10.8, 0.78, 0.68], [5.28, 5.59, 4.11], [3.54, 12.79, 12.98], [9.33, 10.98, 8.54], [4.19, 10.12, 5.36], [6.63, 8.38, 12.71], [12.58, 13.6, 8.11], [3.4, 6.15, 1.97], [7.18, 11.75, 11.87], [11.88, 0.97, 3.0], [8.4, 6.24, 6.7]], "Sb": [[1.22, 1.77, 5.06], [3.67, 1.97, 14.16], [2.62, 0.94, 9.87], [5.14, 3.58, 7.72], [4.37, 13.38, 2.79], [6.45, 0.56, 10.76], [9.91, 3.34, 8.9], [9.77, 7.15, 10.45], [10.9, 4.27, 13.09], [1.5, 7.65, 10.48]], "Te": [[2.28, 4.43, 4.97], [7.1, 10.65, 7.05], [2.65, 12.64, 4.96], [10.46, 4.57, 6.22], [5.73, 10.47, 3.21], [4.49, 2.76, 10.98], [11.81, 8.94, 12.7], [11.71, 11.05, 6.13], [5.52, 14.44, 14.09], [5.25, 4.97, 0.29], [1.51, 4.5, 12.83], [9.49, 11.55, 13.33], [13.64, 8.59, 9.33], [7.07, 2.4, 1.9], [2.85, 9.27, 8.31], [8.4, 9.46, 0.81], [7.18, 1.65, 8.18], [6.81, 3.83, 5.41], [0.66, 12.76, 8.29], [13.3, 3.13, 3.7], [2.8, 8.11, 14.56], [5.17, 7.26, 6.21], [13.2, 1.32, 9.67], [1.64, 0.39, 12.81], [3.34, 1.56, 2.5], [6.18, 14.19, 5.02], [1.67, 5.0, 9.35], [13.82, 13.77, 3.6], [13.2, 12.62, 14.03], [5.43, 10.69, 13.62], [9.34, 2.24, 11.93], [8.86, 8.03, 4.39], [8.5, 13.35, 1.45], [13.36, 2.55, 6.47], [3.52, 1.29, 7.03], [4.85, 7.02, 11.05], [7.3, 6.57, 2.57], [12.98, 1.97, 13.77], [11.93, 5.01, 10.32], [7.58, 9.45, 10.29], [13.8, 6.86, 12.81], [11.6, 6.33, 1.52], [1.09, 4.74, 1.07], [12.43, 10.19, 2.1], [8.59, 6.1, 13.18], [12.22, 11.77, 10.17], [9.7, 3.2, 1.44], [4.41, 13.27, 10.01], [7.84, 5.21, 9.47], [2.3, 8.64, 4.02], [13.36, 7.41, 5.05], [2.27, 12.03, 0.91], [8.98, 13.61, 9.38], [10.1, 0.78, 4.95], [1.55, 10.83, 11.8], [10.31, 8.13, 7.76]]}}, "density": {"method": "The volume that VASP's r²SCAN+rVV10 gave after the learned potential's quench.", "known_error": "It was about 4% under the measured density in 32 chalcogenide glasses and films.", "g_per_cm3": 5.66}, "thermal_conductivity": {"method": "Calculated by the harmonic theory of Allen and Feldman, in r²SCAN+rVV10 without spin, by our plane-wave PAW DFT code. That relaxed the cell's atoms again at its volume, to 0.003 eV/Å, and found its force constants by perturbation theory, at 300 eV and Γ. They were interpolated to 4×4×4 wavevectors. The long-ranged forces of the Born charges are left out in this cell, where the filled and empty levels at that k-point, which may be a defect's, lie within 0.5 eV, and the levels there are smeared by 0.05 eV. A mode's diffusivity sums its couplings to the others by the heat flux, and we gave that sum's delta function a Gaussian's standard deviation of 0.3 meV, which is four spacings of the lower half of the modes. The modes have Bose–Einstein statistics, and the structure is frozen at every temperature. Anharmonicity, the long free paths of sound waves, any electrons' heat and a film's interfaces are left out.", "known_error": "It usually reads low, and it failed its check on changes. For about 35 chalcogenide glasses and films at room temperature, it gave a median of about 0.75 of the measured value, and 0.6 to 1.15 for eight in ten. Most bulk selenides read about 0.7, as did Ge₂Sb₂Te₅, the best-measured film, while one laboratory's films and two Te-rich glasses mostly read high. It followed the changes among bulk Ge–Ga–Se glasses, but among like tellurides it did worse than assuming none. Other temperatures are unchecked, and many such glasses soften or crystallise below 600 K.", "cautions": ["Some of these results are doubtful; see the notes after them."], "at_300_k_w_per_m_k": 0.172, "along_x_y_and_z_at_300_k_w_per_m_k": [0.169, 0.163, 0.185], "by_temperature_w_per_m_k": {"100 K": 0.161, "150 K": 0.168, "200 K": 0.171, "250 K": 0.172, "300 K": 0.172, "400 K": 0.173, "500 K": 0.173, "600 K": 0.174}, "notes_on_the_results": {"cautions": ["In this cell, some interpolated modes away from Γ are imaginary, and are left out."]}}, "notes_on_the_results": {"remarks": ["4 of the 6 melts showed Bragg peaks at first, and ended amorphous only when cooled again, faster."]}, "run_times": ["r²SCAN+rVV10 relaxation, perturbation theory and Allen–Feldman sums in our DFT code (96 atoms): 951 s on 16 vCPUs (AMD EPYC)."]}